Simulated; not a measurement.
{"material": "amorphous La₅₈Al₄₂ oxide", "nominal_atomic_percent": {"Al": 16.8, "La": 23.2, "O": 60.0}, "how_its_cells_were_made": "The learned potential PET-MAD-S 1.6 cooled 6 melts of about 100 atoms (starting temperature 3500 to 4300 K) at 78 to 95 K/ps, with its pressure corrected to DFT's, to 45% of their starting temperature, and then to 300 K in a few ps. VASP, in r²SCAN+rVV10 without spin, then relaxed each glass's atoms and volume at 0 K. Springs kept the hot anions from pairing. So fast a quench leaves more disorder than a real glass has, and the composition may really crystallise or unmix.", "cell": "Number 4 of 6. One cell's values scatter about the glass's.", "atoms_in_the_cell": {"Al": 16, "La": 24, "O": 60}, "structure": {"method": "A learned potential's quench, last relaxed in r²SCAN+rVV10 by our DFT code.", "cubic_cell_side_angstrom": 11.556, "positions_angstrom": {"Al": [[7.81, 6.06, 6.6], [5.06, 8.22, 5.12], [9.64, 4.91, 1.86], [11.06, 11.54, 11.05], [1.84, 4.46, 6.14], [6.26, 8.51, 0.47], [11.52, 10.88, 6.14], [10.17, 6.18, 8.51], [1.06, 8.59, 0.32], [11.51, 2.41, 2.6], [7.97, 9.07, 5.0], [4.07, 6.72, 11.55], [3.91, 3.8, 10.62], [8.54, 8.94, 2.02], [9.94, 7.32, 11.26], [0.45, 5.2, 3.63]], "La": [[6.59, 6.11, 3.17], [10.63, 7.39, 5.54], [11.43, 9.26, 8.84], [11.42, 10.61, 2.53], [3.14, 7.96, 2.78], [8.69, 0.35, 7.52], [2.53, 1.32, 0.24], [4.76, 1.27, 8.66], [3.89, 9.87, 10.63], [3.34, 4.4, 2.83], [7.97, 0.05, 11.24], [10.33, 3.35, 10.7], [6.43, 3.05, 1.14], [5.31, 11.06, 2.7], [4.75, 5.45, 6.68], [5.92, 2.64, 4.95], [1.28, 1.44, 8.36], [10.21, 3.15, 6.05], [3.27, 9.88, 7.11], [2.19, 1.43, 4.8], [8.62, 0.52, 3.79], [7.34, 3.51, 8.88], [6.62, 8.29, 8.75], [1.67, 6.33, 9.29]], "O": [[0.83, 10.85, 4.65], [11.17, 5.01, 9.32], [2.86, 2.78, 9.67], [2.56, 5.45, 7.38], [7.07, 0.96, 9.02], [5.54, 3.29, 10.34], [8.28, 7.71, 6.13], [0.1, 7.64, 10.79], [3.28, 0.78, 6.86], [10.07, 0.24, 0.92], [10.67, 3.46, 1.51], [1.72, 6.14, 2.93], [6.95, 5.16, 5.39], [5.38, 7.56, 10.75], [7.96, 4.56, 2.06], [9.24, 9.04, 3.7], [10.44, 9.55, 6.51], [2.86, 0.12, 9.73], [4.86, 9.12, 1.38], [2.26, 8.6, 8.87], [7.77, 10.68, 5.6], [4.6, 0.25, 0.59], [9.94, 11.08, 9.74], [3.67, 3.31, 0.75], [3.29, 3.92, 5.24], [4.48, 6.66, 4.48], [7.4, 7.7, 1.51], [1.12, 8.86, 2.05], [9.82, 8.7, 0.84], [9.4, 5.47, 7.05], [6.81, 5.96, 8.05], [7.65, 10.48, 1.94], [5.54, 4.01, 3.15], [4.5, 6.23, 1.61], [1.1, 1.1, 2.18], [6.82, 1.44, 2.84], [0.53, 5.4, 5.39], [1.04, 2.96, 6.55], [9.26, 7.32, 9.56], [5.03, 10.16, 8.62], [10.34, 5.63, 3.34], [9.82, 5.7, 0.32], [10.51, 1.77, 3.86], [8.14, 1.95, 5.63], [0.31, 1.49, 10.59], [4.16, 1.29, 3.82], [1.08, 10.75, 7.5], [6.52, 8.52, 4.21], [2.68, 7.85, 0.09], [10.79, 0.85, 6.56], [0.77, 10.3, 11.35], [3.57, 5.48, 10.45], [6.91, 9.59, 10.79], [11.38, 7.21, 7.72], [5.61, 3.15, 7.31], [1.04, 3.53, 3.45], [5.11, 7.97, 6.85], [3.9, 9.45, 4.63], [8.18, 2.58, 11.13], [9.45, 2.64, 8.26]]}}, "density": {"method": "The volume that VASP's r²SCAN+rVV10 gave after the learned potential's quench.", "known_error": "It was 4% from the measured density (root mean square) in 45 oxide glasses and dense films.", "g_per_cm3": 5.08}, "thermal_conductivity": {"method": "Calculated by the harmonic theory of Allen and Feldman, in r²SCAN+rVV10 without spin, by our plane-wave PAW DFT code. That relaxed the cell's atoms again at its volume, to 0.003 eV/Å, and found its force constants by perturbation theory, at 500 eV and Γ. They were interpolated to 4×4×4 wavevectors, with the long-ranged forces of the Born charges. A mode's diffusivity sums its couplings to the others by the heat flux, and we gave that sum's delta function a Gaussian's standard deviation of 0.99 meV, which is four spacings of the lower half of the modes. The modes have Bose–Einstein statistics, and the structure is frozen at every temperature. Anharmonicity, the long free paths of sound waves, any electrons' heat and a film's interfaces are left out.", "known_error": "It usually reads low, and it failed its check on films. For about 55 bulk oxide glasses at room temperature, it gave a median 0.8 of the measured value, and 0.65 to 1.1 for eight in ten. About a quarter of those were measured as diffusivities, which we multiplied by our own heat capacities. For 19 oxide and nitride films the median was 0.8 too, but that range was 0.5 to 1.6, and it predicted the changes between one laboratory's films no better than assuming none. In–Zn and In–Ga–Zn oxides read 0.45 to 0.75, and no oxide of Hf or Zr could be checked. Other temperatures are nearly unchecked, and the cold values can be much lower still, as Si₃N₄'s was at 100 K.", "at_300_k_w_per_m_k": 0.691, "along_x_y_and_z_at_300_k_w_per_m_k": [0.709, 0.694, 0.672], "by_temperature_w_per_m_k": {"100 K": 0.363, "150 K": 0.494, "200 K": 0.585, "250 K": 0.648, "300 K": 0.691, "400 K": 0.746, "500 K": 0.776, "600 K": 0.794}}, "dielectric_response": {"method": "Perturbation theory in r²SCAN+rVV10 by our DFT code, on a shifted 2×2×2 mesh, with the ions' part from the harmonic modes at Γ. One soft mode can dominate that part in a cell.", "known_error": "These weren't themselves checked against measurements. In 356 oxide cells both constants were a median 2% above those of a method in VASP, whose static constant erred by about 25% against measured oxides. That one was 1.6 to 1.8 times too high for five of nine films with much La or Zr, and only 0.4 to 0.6 of the four highest measured constants, those of Nb₂O₅, SrTa₂O₆, LaLuO₃ and a bismuth borate.", "electronic_dielectric_constant": 3.62, "static_dielectric_constant": 16.1, "mean_born_charges_e": {"Al": 2.61, "La": 3.96, "O": -2.28}}, "run_times": ["r²SCAN+rVV10 relaxation, perturbation theory with a field and Allen–Feldman sums in our DFT code (100 atoms): 589 s on 16 vCPUs (AMD EPYC)."]}